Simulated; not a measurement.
{"formula": "PdGeSeS2", "space_group": "C2/m", "property": "point defect", "of": {"defect": "Pd vacancy"}, "method": {"name": "r²SCAN+rVV10 supercell at one k-point, searched from several starting structures in PBEsol, corrected for its size, and set against HSE06's band edges", "program": "VASP 6.6.1, with our DFT code for the band edges and the permittivity, and pydefect 0.10.1 for the correction"}, "notes": ["Charges from +2 to −2 were calculated, in a supercell of 50 atoms whose images lie 10.1 Å apart. There, at one mean-value k-point, away from Γ, VASP relaxed 35 defect structures with PBEsol, and then, with r²SCAN+rVV10, the best at each charge that the defect held. A relaxation stops, often at its first step in the second functional, once it is predicted to gain under 4 meV more in the first or 8 meV in the second, and that gain is counted. One that runs out of steps may have up to 50 meV left. The size correction (after Kumagai and Oba) uses a static permittivity of 6.4 to 11.7 by axis.", "At a charge of 0 or above, the vacancy's holes can bond the anions around it in many ways. So further starting structures brought those anions together, or moved one towards the empty site. The most promising new structures, if any, were also relaxed in r²SCAN+rVV10, and count where it finds them clearly lower. A still lower one isn't ruled out.", "Only the nearest neighbours are listed, so longer bonds may be left out.", "The remaining notes are on the crystal's structure and ground state.", "The gap in r²SCAN+rVV10 is typically 20 to 30% too narrow, by our tests."], "structure": {"cell": {"a": 14.324, "b": 3.502, "c": 9.364, "beta": 107.33}, "sites": [["Pd", "4i", 0.1174, 0, 0.4823], ["Ge", "4i", 0.4152, 0, 0.1904], ["Se", "4i", 0.4118, 0, 0.7071], ["S", "4i", 0.1294, 0, 0.9646], ["S", "4i", 0.3251, 0, 0.3476]], "relaxed_in": "r²SCAN+rVV10", "starting_structure": "a calculated one from the Open Quantum Materials Database"}, "values": {"host_band_gap_eV": 2.04, "stable_charges": null, "transition_levels": [{"charges": "+1/0", "above_valence_band_eV": null, "below_conduction_band_eV": null}, {"charges": "0/-1", "above_valence_band_eV": null, "below_conduction_band_eV": null}, {"charges": "-1/-2", "above_valence_band_eV": 1.49, "below_conduction_band_eV": 0.55}], "formation_energy_with_fermi_level_at_valence_band_top_eV": {"+1": 1.85, "0": null, "-1": 2.98, "-2": 4.47}, "formation_energy_with_fermi_level_in_mid_gap_eV": null, "growth_for_these_energies": {"favours_the_defect": "most", "chemical_potentials_from_elements_at_0_K_eV": {"Pd": -0.65}, "in_equilibrium_with": ["solid PdGeS₃ from the Materials Project", "solid PdGeSe₃ from Alexandria", "solid GeS₂ from the Materials Project", "solid PdSe₂ (structure by analogy)"]}, "opposite_growth": {"chemical_potentials_from_elements_at_0_K_eV": {"Pd": -0.64}, "in_equilibrium_with": ["solid PdGeS₃ from the Materials Project", "solid PdGeSe₃ from Alexandria", "solid PdSe₂ (structure by analogy)", "solid PdGeS (structure by analogy)"], "adds_to_formation_energy_eV": 0.01}, "unpaired_electrons": {"+1": 1, "0": 0, "-1": 1, "-2": 0}}, "ground_state": {"method": "r²SCAN+rVV10", "program": "our DFT code", "energy_above_hull_meV_per_atom": 2, "magnetic_order": "none"}, "notes_on_the_results": {"notes": ["Aligned by the mean electrostatic potential, HSE06's valence-band top lies 0.46 eV below r²SCAN+rVV10's, and its conduction-band bottom 0.34 eV above r²SCAN+rVV10's, whose gap is 1.24 eV with the supercell's settings. Unless it is said below, a deep level stays put while those edges move, so its depth changes by that edge's shift.", "At a charge of −2, one Pd atom nearby moves 1.7 Å, to lie between two empty sites, and then has 4 S at 2.38 Å. At a charge of −1, with one unpaired electron and 73% of the atoms' spin on four Se, one Pd atom nearby moves 1.7 Å, to lie between two empty sites, and then has 4 S at 2.38 Å. At a charge of 0, its 2 nearest S (at first 2.34 Å away) move by up to 0.1 Å outwards and 0.2 Å inwards, and its 2 nearest Se (at first 2.44 Å away) move by up to 0.2 Å inwards. At a charge of +1, with one unpaired electron and 68% of the atoms' spin on two Se and one Pd, one Se atom nearby moves 2.8 Å, into the empty site, and then has 2 S at 2.20 to 2.31 Å.", "These energies put the crystal 2 meV per atom above its competing phases of other formulas, which is within the functional's error, so it is taken as level with them, which narrows the chemical potentials' range or fixes them.", "The following capture's numbers are only for information, and aren't settled, since the energy of one of its two charges isn't. At a charge of −1 the defect can capture a hole from the valence-band top, which frees 1.11 eV. The atoms then rearrange, by 21.3 amu^½ Å in mass-weighted distance, and give 0.39 eV to phonons, so the emission peaks at 0.73 eV. Of that relaxation, 0.02 eV is the correction for the cell's size, mostly for the ions' polarisation beyond it. The motion and its forces are only those within the cell. An atom moves by 1.5 Å or more, so that distance is too long if a like site lies nearer. By the forces that set off that motion, the phonons' mean energy is 9 meV, and so the Huang–Rhys factor is 43. That makes the band 0.14 eV wide at half its height in the cold, and 0.34 eV at 300 K. The two states' parabolas cross 0.34 eV up, which is the classical barrier to capture without light. Any error in HSE06's gap passes into these energies. One pair of parabolas doesn't describe so long a move, so the phonons' energy, the Huang–Rhys factor and the barrier can't be trusted. In our tests in GaN, this method's emission peaks were 0.15 to 0.9 eV too low.", "This method gives each carrier all of its band edge's move from r²SCAN to HSE06, or none of it, though a carrier may really take a part. Carriers that several atoms near the defect share are given none, which may leave the calculated state too low at a charge of +2, +1, 0 and −1. So the energy at a charge of +2 or 0 turns on that, and isn't settled. That leaves the list of stable charges, the formation energy in mid-gap and the levels (+1/0) and (0/−1) unsettled.", "With the Fermi level at the valence-band top, Ge on Pd's site and a distant vacancy of Ge together seem to cost less, so there this vacancy may turn into such a pair.", "These numbers aren't settled, and are only for information. The charges that came out stable are +1, 0, −1 and −2. With the Fermi level at the valence-band top, the formation energy came out at 1.85 eV at a charge of +2 and 1.87 eV at 0. Counted from the valence-band top, the runs put the level (+1/0) at 0.01 eV and the level (0/−1) at 1.11 eV. In mid-gap the formation energy came out at 1.87 eV."], "on_the_method": {"known_error": "This sort of defect wasn't checked systematically, but donors' levels deeper than 0.1 eV were 0.4 eV from measured ones on average, and anion vacancies' 0.6 eV; formation energies were 0.5 eV off for Schottky and Frenkel pairs, nearly all in halides, and a like calculation of neutral oxygen vacancies was 0.8 eV off."}}, "run_times": {"this_property": ["Our DFT code, r²SCAN single point, 2 runs (10 atoms): 11 s (60 k-points) and 23 s (225 k-points) on 4 vCPUs (AMD EPYC).", "Our DFT code, r²SCAN single point with band energies (10 atoms, 60 k-points, bands at 104 k-points): 9 s on 16 vCPUs (AMD EPYC).", "Our DFT code, r²SCAN single point with band energies, 2 runs (10 atoms, 60 k-points): 13 s (bands at 26 k-points) and 16 s (bands at 32 k-points) on 4 vCPUs (AMD EPYC).", "Our DFT code, HSE06 single point with band energies (10 atoms, 60 k-points, bands at 5 k-points): 2.2 min on 16 vCPUs (Intel Xeon).", "Our DFT code, r²SCAN single point with band energies (10 atoms, 96 k-points, bands at 4 k-points): 10 s on 4 vCPUs (Intel Xeon).", "Our DFT code, r²SCAN DFPT Γ-point phonons, permittivity and Born charges with their ground state (10 atoms, 60 k-points, further k-points of its own for the field's response): 56 s on 16 vCPUs (Intel Xeon).", "pydefect, finite-size charge corrections, 33 runs: 1 to 3 s each on 4 vCPUs, summing to 76 s.", "Its runs, timed or not, include those on the perfect crystal, and any on an element, but not those behind its hull of competing phases."]}}